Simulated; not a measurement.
{"formula": "CaCr2O7", "space_group": "P2_1", "property": "refractive index and optical absorption", "method": {"name": "r²SCAN by independent particles, moved to HSE06's gap, without excitons, local fields, phonons or spin–orbit coupling", "program": "dft", "known_error": "In our tests on 54 crystals with direct gaps over 1.2 eV, it missed the refractive index measured below the gap by 3% on average, while Abbe numbers were about a quarter too high, and absorption near the edge was often only half the measured."}, "notes": ["The chromate ion also absorbs light below this gap, by an excitation within the ion, so the gap is no edge of absorption. The onsets and the Abbe number are then too high, and the index too low.", "The onsets share the error of HSE06's gap. We have no test on chromates, and in our tests on 35 oxides of other early transition metals with wide gaps, HSE06 lay 1.0 eV above the measured edge of absorption on average.", "Coordinates of k are in the reciprocal axes of the conventional cell.", "The remaining notes are on the crystal's structure and ground state.", "In a chromate or an alkali metal's vanadate, the gap in r²SCAN can be too wide, as four were by 15 to 23% in our tests."], "structure": {"cell": {"a": 6.745, "b": 7.249, "c": 7.215, "beta": 104.95}, "sites": [["Ca", "2a", 0.1295, 0, 0.0324], ["Cr", "2a", 0.2485, 0.9132, 0.571], ["Cr", "2a", 0.3527, 0.4981, 0.0871], ["O", "2a", 0.1093, 0.9855, 0.7079], ["O", "2a", 0.1745, -0.0011, 0.357], ["O", "2a", 0.198, 0.3215, 0.0368], ["O", "2a", 0.2018, 0.6773, 0.0515], ["O", "2a", 0.2496, 0.6967, 0.5658], ["O", "2a", 0.494, 0.4908, 0.32], ["O", "2a", 0.4921, 0.0022, 0.0467]], "relaxed_in": "r²SCAN", "starting_structure": "a calculated one from the Alexandria database"}, "values": {"refractive_index_at_long_wavelengths": 1.92, "electronic_permittivity": 3.7, "refractive_index_at_589_nm": 2.0, "refractive_index_at_589_nm_by_polarisation": {"at 26° from a": 1.98, "along b": 2.0, "at 11° from c": 2.02}, "birefringence_at_long_wavelengths": 0.042, "birefringence_at_589_nm": 0.037, "abbe_number": 16, "onset_of_direct_absorption_at_1_per_μm_eV": 3.75, "onset_above_band_gap_eV": 0.04, "onset_of_direct_absorption_at_10_per_μm_eV": 4.21, "direct_absorption_at_589_nm_per_μm": 0, "efficiency_of_an_ideal_solar_cell_0.5_μm_thick_by_direct_absorption_percent": 0.4}, "ground_state": {"method": "r²SCAN", "program": "dft", "energy_above_hull_meV_per_atom": 41, "magnetic_order": "none"}, "notes_on_the_results": {"notes": ["Every transition is moved up by 1.19 eV, which makes the least direct gap 3.73 eV, as in HSE06. That is also its band gap, to within 0.02 eV.", "The transition across r²SCAN's least direct gap, at the zone-boundary point k = (0.5, 0, 0), is weak: its Kane energy 2|p|²/m is 0.01 eV, as a mean over polarisations. No transition at that point up to 3.0 eV higher has a mean Kane energy of 1 eV.", "The polarisations' onsets lie close together: their spread, from where one reaches 1 per μm to where all do, is 0.07 eV.", "Up to 11 eV, the mean ε₂, smoothed, has 8 peaks, of which the lowest in energy and the most prominent are 4.5 at 4.4 eV, 5.0 at 4.9 eV, 4.5 at 7.0 eV and 4.5 at 8.6 eV."]}, "run_times": {"this_property": ["HSE06 single point with band energies (20 atoms, 30 k-points, bands at 7 k-points): 43 s on 16 vCPUs (AMD EPYC).", "r²SCAN single point with independent-particle optics, 2 runs (20 atoms, 48 k-points): 69 s (1 k-point for the optics, 64 empty bands) and 11 min (99 empty bands) on 4 vCPUs (AMD EPYC).", "Together these used 59 vCPU-minutes."]}}